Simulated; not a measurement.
{"formula": "Ba8As5F", "space_group": "I-4", "property": "Seebeck coefficient against doping and temperature", "of": {"carriers": "electrons"}, "method": {"name": "Boltzmann equation at a constant relaxation time, on HSE06's bands with spin–orbit coupling, as our own script fitted them to its levels and r²SCAN's", "program": "The DFT code and BoltzTraP2 26.3.1", "known_error": "In our only tests with gaps over 1 eV in r²SCAN, on three oxides and TiCoSb, whose gaps reach 2.2 eV, it fell short of all 14 measured coefficients, typically by a third."}, "notes": ["BoltzTraP2 interpolated the bands from 78 k-points that symmetry leaves distinct, and misses further points near the edges by about 2 meV.", "Each mass is that of one parabolic band with as many electrons and the same conductivity or Seebeck coefficient.", "The values without an axis are for grains of all orientations side by side.", "While one sign of carrier conducts, the coefficient depends on how the relaxation time changes with energy, and not on its length. The second set of values has scattering in proportion to the density of states, which in doped crystals missed measurements by more, nearly always falling short, and sometimes had the wrong sign.", "The highest power factor is sought among the dopings of 10¹⁷ to 10²¹ per cm³ that give the coefficient the carriers' own sign, and leave the Fermi level within 0.5 eV of the gap.", "Doping only moves the Fermi level in the static crystal's bands, which is crude at 10²¹ per cm³. Phonon drag and polarons are left out, and whether the crystal can be so doped or so heated isn't calculated.", "The remaining notes are on the crystal's structure and ground state.", "The gap in r²SCAN+rVV10 is typically 20 to 30% too narrow, by our tests."], "values": {"net_doping_per_cm3": [1e+18, 1e+19, 1e+20, 1e+21], "seebeck_coefficient_microvolt_per_K": {"300 K": [-403, -214, -73, -31], "600 K": [-504, -309, -140, -52], "900 K": [-573, -377, -196, -75]}, "seebeck_coefficient_with_scattering_by_density_of_states_microvolt_per_K": {"300 K": [-343, -158, -30, 8], "600 K": [-434, -240, -71, 20], "900 K": [-493, -296, -113, 15]}, "seebeck_coefficient_by_axis_microvolt_per_K": {"a": {"300 K": [-405, -216, -77, -36], "600 K": [-511, -317, -151, -62], "900 K": [-587, -391, -212, -87]}, "c": {"300 K": [-402, -213, -70, -25], "600 K": [-499, -304, -133, -43], "900 K": [-564, -367, -186, -62]}}, "conductivity_over_relaxation_time_1e18_per_ohm_m_s": {"300 K": [0.06, 0.59, 4.7, 25], "600 K": [0.05, 0.49, 4.2, 23], "900 K": [0.04, 0.39, 3.5, 19]}, "conductivity_over_relaxation_time_by_axis_1e18_per_ohm_m_s": {"a": {"300 K": [0.034, 0.33, 2.8, 19], "600 K": [0.029, 0.29, 2.6, 17], "900 K": [0.024, 0.24, 2.2, 14]}, "c": {"300 K": [0.11, 1.1, 8.7, 37], "600 K": [0.092, 0.9, 7.5, 34], "900 K": [0.071, 0.7, 6.1, 29]}}, "undoped_seebeck_coefficient_microvolt_per_K": {"900 K": -362}, "undoped_seebeck_coefficient_with_scattering_by_density_of_states_microvolt_per_K": {"900 K": -650}, "undoped_seebeck_coefficient_by_axis_microvolt_per_K": {"a": {"900 K": -124}, "c": {"900 K": -596}}, "undoped_conductivity_over_relaxation_time_1e18_per_ohm_m_s": {"900 K": 0.00091}, "undoped_conductivity_over_relaxation_time_by_axis_1e18_per_ohm_m_s": {"a": {"900 K": 0.00067}, "c": {"900 K": 0.0014}}, "undoped_carriers_of_each_sign_per_cm3": {"900 K": 1.6e+16}, "fermi_level_above_the_conduction_band_bottom_eV": {"300 K": [-0.06, 0.01, 0.13, 0.4], "600 K": [-0.18, -0.05, 0.11, 0.38], "900 K": [-0.33, -0.15, 0.06, 0.34]}, "conductivity_mass_in_electron_masses": {"300 K": [0.47, 0.48, 0.59, 1.1], "600 K": [0.56, 0.57, 0.67, 1.2], "900 K": [0.7, 0.71, 0.8, 1.5]}, "seebeck_mass_in_electron_masses": {"300 K": [0.5, 0.5, 0.54, 1.0], "600 K": [0.54, 0.55, 0.6, 0.89], "900 K": [0.62, 0.62, 0.67, 0.86]}, "highest_power_factor_over_relaxation_time_1e10_W_per_m_K2_s": {"300 K": 3.1, "600 K": 8.3, "900 K": 15}, "doping_at_that_power_factor_per_cm3": {"300 K": 3e+19, "600 K": 1e+20, "900 K": 3e+20}, "seebeck_coefficient_at_that_power_factor_microvolt_per_K": {"300 K": -142, "600 K": -125, "900 K": -138}, "gap_of_these_bands_eV": 1.4}, "structure": {"cell": {"a": 9.773, "c": 9.941}, "sites": [["Ba", "8g", 0.0672, 0.1889, 0.3039], ["Ba", "8g", 0.0714, 0.3142, 0.9306], ["As", "2a", 0, 0, 0], ["As", "8g", 0.1263, 0.2475, 0.621], ["F", "2c", 0, 0.5, 0.25]], "relaxed_in": "r²SCAN+rVV10", "starting_structure": "a calculated one from the Alexandria database"}, "ground_state": {"method": "r²SCAN+rVV10", "program": "dft", "energy_above_hull_meV_per_atom": 36, "magnetic_order": "none"}, "notes_on_the_results": {"notes": ["The bands are r²SCAN's, corrected by a fit to HSE06's own levels at 34 k-points. Near the edges the fit misses a point that is left out of it by about 4 meV, on average.", "The bands have a gap of 1.40 eV, against a gap of 1.13 eV in r²SCAN with spin–orbit coupling.", "Within 0.3 eV of their bottom, the conduction bands have minima at Γ (one valley) and at Γ (one valley, 0.28 eV higher).", "The undoped values hang on the gap, and the coefficient above all on the assumption that electrons and holes have the same relaxation time. At 900 K they hold only for a perfect crystal, since a real one's defects can outnumber so few carriers. At 300 and 600 K the gap is too wide for the sums to give them."]}, "run_times": {"this_property": ["r²SCAN single point, 2 runs (14 atoms): 15 s (3×3×3 k-mesh) and 28 s (96 k-points) on 4 vCPUs (AMD EPYC).", "r²SCAN single point with band energies (14 atoms, 3×3×3 k-mesh, bands at 34 k-points): 16 s on 16 vCPUs (AMD EPYC).", "r²SCAN single point with band energies (14 atoms, 3×3×3 k-mesh, bands at 3 k-points): 16 s on 4 vCPUs (AMD EPYC).", "r²SCAN+SOC single point with band energies, 4 runs (14 atoms, 3×3×3 k-mesh): from 14 s (bands at 4 k-points) to 96 s (bands at 30 k-points) on 16 vCPUs, summing to 2.9 min.", "Gaussian-process model of a hybrid's correction to the bands, 3 runs: 2 s each on 4 vCPUs (AMD EPYC), summing to 6 s.", "HSE06+SOC single point with band energies, 2 runs (14 atoms, 2×2×2 k-mesh, light settings): 3.0 min (bands at 12 k-points) and 4.0 min (bands at 18 k-points) on 32 vCPUs (Intel Xeon).", "BoltzTraP2, band interpolation and Boltzmann transport (14 atoms, 34 bands, 78 irreducible k-points): 8 s on 4 vCPUs (AMD EPYC).", "BoltzTraP2, band interpolation and search for valleys (14 atoms, 34 bands, 78 irreducible k-points): 3 s on 4 vCPUs (AMD EPYC).", "Together these used 4.6 vCPU-hours."]}}